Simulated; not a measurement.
{"formula": "BeSO4", "space_group": "I-4", "property": "relaxed structure and ground state", "method": {"name": "HSEsol", "program": "dft", "in_general": "The crystal is relaxed with density functional theory in a plane-wave PAW code, using HSEsol, a hybrid of PBEsol with a quarter of exact exchange at short range, with spin. DFT starts from a learned potential's guess (PET-MAD or PET-OMat) where that lies near the starting structure, and from the starting structure too where the guess goes far. A few collinear magnetic orders are tried wherever a moment survives, and the relaxation keeps the starting symmetry unless such an order lowers it. All this is at 0 K, for perfectly ordered crystals, without zero-point energy, spin–orbit coupling, a Hubbard U or long-range dispersion forces. Here r²SCAN relaxes each crystal first and searches its magnetic orders. HSEsol then relaxes it again on a coarser k-mesh, and its energy is corrected to the usual mesh by the change that r²SCAN shows between the two. In HSE06, where we tested it, that leaves an error of about 2 meV per atom in an insulator, and up to 20 in a metal. Where both functionals give a crystal no moments and a gap of over 0.15 eV, and r²SCAN shows that the coarser mesh displaces its structure, that is corrected in the same way.", "caveats": ["HSEsol keeps HSE06's screening length, which HSE06's authors chose partly by its agreement with 13 solids' measured band gaps, and this crystal may have been among them."]}, "structure": {"cell": {"a": 4.515, "c": 6.884}, "sites": [["Be", "2a", 0, 0, 0], ["S", "2c", 0, 0.5, 0.25], ["O", "8g", 0.1297, 0.2662, 0.1303]], "relaxed_in": "HSEsol", "starting_structure": "a measured one from the Crystallography Open Database", "before_relaxation": {"space_group": "I-4", "cell": {"a": 4.49, "c": 6.9}, "sites": [["Be", "2a", 0, 0, 0], ["S", "2c", 0, 0.5, 0.25], ["O", "8g", 0.128, 0.266, 0.12]]}}, "values": {"volume_Å3_per_atom": 11.69, "density_g_per_cm3": 2.49, "formation_energy_eV_per_atom": -2.013, "band_gap_eV": 9.17, "least_direct_gap_eV": 9.31, "magnetic_order": "none"}, "measured": ["Measured at an unlisted temperature: a = 4.490 Å and c = 6.900 Å (Tschermaks Mineralogische und Petrographische Mitteilungen 5, 227, 1955; COD 1528540). The relaxed volume is 0.9% larger. In the measured cell, the relaxed fractional coordinates put every atom within 0.08 Å of its measured place."], "notes_on_the_results": {"notes": ["Relaxed BeSO₄: space group I-4, 6 atoms in the primitive cell, 11.69 Å³ per atom, 2.49 g/cm³", "Neighbours: Be has 4 O at 1.61 Å [BeO₄ tetrahedron]. S has 4 O at 1.46 Å. O has 1 S at 1.46 Å and 1 Be at 1.61 Å.", "Formation energy: −2.013 eV per atom, from hcp Be (space group P6_3/mmc), orthorhombic S₈ (space group Fddd) and O₂ molecules.", "Magnetism: no moments.", "r²SCAN had relaxed the crystal to 11.63 Å³ per atom.", "Band gap (HSEsol): 9.17 eV, indirect, from the zone-boundary point k = (0.5, 0, 0.5) to Γ. The least direct gap is 9.31 eV, at Γ. On this structure r²SCAN's gap is 8.00 eV, and its least direct gap is 8.13 eV. Here k is in the reciprocal axes of the conventional cell."]}, "run_times": {"this_calculation": ["r²SCAN single point, 4 runs (6 atoms): from 3 s (4×4×4 k-mesh) to 7 s (576 k-points) on 4 vCPUs (AMD EPYC), summing to 21 s.", "r²SCAN relaxation (6 atoms, 5×5×5 k-mesh, 6 steps): 8 s on 4 vCPUs (AMD EPYC).", "HSEsol relaxation (6 atoms, 4×4×4 k-mesh, 6 steps): 47 s on 16 vCPUs (AMD EPYC).", "r²SCAN single point with band energies, 3 runs (6 atoms, 5×5×5 k-mesh): from 4 s (bands at 40 k-points) to 5 s (bands at 15 k-points) on 4 vCPUs (AMD EPYC), summing to 14 s.", "HSEsol single point with band energies (6 atoms, 4×4×4 k-mesh, bands at 1 k-point): 6 s on 16 vCPUs (AMD EPYC).", "Together these used 17 vCPU-minutes."]}}